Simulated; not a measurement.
{"formula": "Pb3V2O8", "space_group": "C2", "property": "relaxed structure and formation energy", "method": {"name": "r²SCAN", "program": "dft", "known_error": "On oxides and halides in our tests, it missed measured formation enthalpies by 0.07 eV per atom and volumes by 1% on average. Its competing phases and elements may have used any of our builds. Put on one zero, their energies agreed within 0.13 meV per atom in nine of ten, but about one magnetic run in fifty ended in another state."}, "notes": ["A learned potential took the relaxation's first steps, and DFT finished it. No distortion of lower symmetry was looked for, except any that an order of spins or orbitals brings, so the crystal may be unstable against one.", "The values with spin–orbit coupling rest on a further run, with no atom moved. All the others leave it out. In our tests on four compounds of Pb, formation energies lay 0.12 eV per atom below measured enthalpies on average without the coupling, and 0.03 below with it.", "The hull is built from a list of measured and predicted phases of these elements, in the same method. Most of those were relaxed by a learned potential and then loosely by DFT, which in a few left the potential's cell as it was.", "In our tests the cohesive energies of 22 transition metals missed by 0.4 eV per atom on average, and a compound carries its elements' errors in proportion.", "Without spin–orbit coupling, which lowers free atoms of Tl, Pb, Bi and Po, the cohesive energy is too high.", "A label such as Pb1 counts that element's sites, in the structure's order.", "The formation energy is relative to fcc Pb, bcc V and O₂ molecules.", "In our tests on thirteen oxides of pentavalent V, the gap in r²SCAN was from 13% narrower than the measured one to 30% wider, and more often wider.", "With spin–orbit coupling a gap in r²SCAN is usually too narrow, so it needn't be nearer the real one than the gap without."], "values": {"formation_energy_eV_per_atom": -2.076, "energy_above_hull_meV_per_atom": 0, "cohesive_energy_eV_per_atom": 5.19, "band_gap_eV": 3.17, "gap_is_direct": true, "least_direct_gap_eV": 3.17, "density_g_per_cm3": 7.11, "volume_Å3_per_atom": 15.3, "magnetic_order": "none", "formation_energy_with_spin_orbit_eV_per_atom": -1.998, "band_gap_with_spin_orbit_eV": 3.02, "least_direct_gap_with_spin_orbit_eV": 3.06, "dimensions_of_bonding": 3, "is_polar": true, "nearest_neighbours_Å": {"V–O": 1.7, "Pb–O": 2.36}, "neighbours": {"Pb1": "8 O (2 at 2.44 and 6 at 2.74 to 2.80 Å, the nearest two 83° apart)", "Pb2": "5 O at 2.36 to 2.65 Å [1 more O at 3.02 Å]", "V": "4 O at 1.70 to 1.73 Å [VO₄ tetrahedron, angles 104 to 115°]", "O1 and O4": "1 V at 1.70 to 1.72 Å and 2 Pb (1 at 2.36 to 2.39 and 1 at 2.74 to 2.77 Å)", "O2": "1 V at 1.73 Å and 2 Pb at 2.44 and 2.61 Å", "O3": "1 V at 1.71 Å and 3 Pb (1 at 2.48, 1 at 2.65 and 1 at 2.80 Å)"}, "shortest_distances_of_other_pairs_Å": {"Pb–V": 3.14, "Pb–Pb": 3.75}, "lowest_mixture_of_other_formulas": [{"formula": "Pb4V2O9", "space_group": "Pnma", "share_of_atoms": 0.577, "formation_energy_eV_per_atom": -1.981}, {"formula": "Pb2V2O7", "space_group": "P2_1/c", "share_of_atoms": 0.423, "formation_energy_eV_per_atom": -2.194, "structure_is_from": "the Materials Project"}], "energy_above_that_mixture_meV_per_atom": -4}, "measured": ["Measured on Pb3(VO4)2 (P21/c): formation enthalpy -2374 kJ/mol (298 K).", "Measured on V2Pb3O8 (R-3m): volume 16.27 Å³/atom (diffraction)."], "structure": {"cell": {"a": 9.405, "b": 6.298, "c": 7.483, "beta": 116.19}, "sites": [["Pb", "2a", 0, 0, 0], ["Pb", "4c", 0.2244, 0.946, 0.6187], ["V", "4c", 0.0937, 0.5054, 0.7982], ["O", "4c", 0.026, 0.2868, 0.2933], ["O", "4c", 0.0381, 0.7097, 0.2335], ["O", "4c", 0.2045, 0.5603, 0.6733], ["O", "4c", 0.2249, 0.4579, 0.0392]], "relaxed_in": "r²SCAN", "before_relaxation": {"source": "a calculated one from the Materials Project", "space_group": "C2", "cell": {"a": 9.415, "b": 6.29, "c": 7.477, "beta": 116.62}, "sites": [["Pb", "2a", 0, 0, 0], ["Pb", "4c", 0.2226, 0.9488, 0.6151], ["V", "4c", 0.0934, 0.5037, 0.7971], ["O", "4c", 0.0266, 0.2828, 0.2949], ["O", "4c", 0.0407, 0.7081, 0.2355], ["O", "4c", 0.2042, 0.5592, 0.6716], ["O", "4c", 0.2267, 0.457, 0.0406]]}}, "notes_on_the_results": {"notes": ["Through its 8 O, Pb1 shares edges with 2 Pb and 2 V, and corners with 6 Pb and 4 V. Through its 5 O, Pb2 shares edges with 1 Pb and 1 V, and corners with 5 Pb (Pb–O–Pb 94 to 127°) and 3 V. Through its 4 O, V shares edges with 2 Pb, and corners with 5 Pb.", "Another structure of this formula, one from the Materials Project in space group P2_1/c, is level with the crystal, and has nearly the same volume.", "The relaxed crystal is itself among the listed phases, one from the Materials Project, and the Materials Project or the COD lists a sample in its space group.", "No moments survive from a start with parallel spins.", "The band gap is direct, at the zone-boundary point k = (0, 0, 0.5). Here k is in the reciprocal axes of the conventional cell."]}, "run_times": {"relaxation_and_ground_state": ["r²SCAN single point, 2 runs (13 atoms): 10 s (45 k-points) and 13 s (48 k-points, spin-polarised) on 4 vCPUs.", "r²SCAN relaxation, 2 runs (13 atoms): 18 s (192 k-points, 2 steps) and 22 s (48 k-points, 9 steps) on 4 vCPUs (Intel Xeon 6975P-C).", "r²SCAN single point with band energies (13 atoms, 48 k-points, bands at 109 k-points): 14 s on 16 vCPUs (AMD EPYC).", "r²SCAN single point with band energies, 2 runs (13 atoms, 48 k-points): 17 s (bands at 26 k-points) and 21 s (bands at 36 k-points) on 4 vCPUs (AMD EPYC).", "r²SCAN+SOC single point with band energies, 2 runs (13 atoms, 45 k-points): 12 s (bands at 10 k-points) and 26 s (with a search for the band edges over many further k-points) on 16 vCPUs (AMD EPYC).", "Together these used 21 vCPU-minutes."]}}